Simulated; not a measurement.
{"formula": "RbIn2TaCl8", "space_group": "P2/m", "property": "Bader charges", "method": {"name": "r²SCAN+rVV10, with Bader's analysis of the density", "program": "our DFT code", "known_error": "In our tests on over 100 crystals, our DFT code's and VASP's mean charges of an element differed by 0.01 e in the median, and by about 0.3 e at most, in perchlorates, where our DFT code's match a calculation with all the electrons."}, "notes": ["Sites are numbered by element in the order of the structure's list, and are given only where an element's atoms differ by 0.05 e or more.", "A Bader charge is not an oxidation state: in a salt it's usually smaller, and in an alloy it also counts how the atoms share the space.", "Our own script averages the atoms' charges, and gives any maximum of the density on a bond between two like atoms of a non-metal or metalloid to those atoms.", "The values leave out spin–orbit coupling."], "caution": "The crystal's structure or ground state is in some doubt; see the notes after the results.", "values": {"mean_charges_e": {"Rb": 0.88, "In": 0.85, "Ta": 2.55, "Cl": -0.64}, "charges_of_unlike_sites_e": {"Cl1": -0.74, "Cl2": -0.59, "Cl3": -0.62}, "mean_basin_volumes_Å3": {"Rb": 28.7, "In": 30.4, "Ta": 11.0, "Cl": 31.7}}, "structure": {"cell": {"a": 5.849, "b": 9.192, "c": 7.212, "beta": 109.49}, "sites": [["Rb", "1a", 0, 0, 0], ["In", "2l", 0.5, 0.2321, 0.5], ["Ta", "1b", 0, 0.5, 0], ["Cl", "2m", 0.418, 0, 0.7225], ["Cl", "2n", 0.4106, 0.5, 0.1887], ["Cl", "4o", 0.0602, 0.3164, 0.788]], "relaxed_in": "r²SCAN+rVV10", "starting_structure": "a calculated one from the Alexandria database"}, "ground_state": {"method": "r²SCAN+rVV10", "program": "our DFT code", "energy_above_hull_meV_per_atom": 88, "magnetic_order": "none"}, "notes_on_the_results": {"notes": ["The basins leave out 3% of the cell, where the density is under 0.001 electrons per bohr³.", "The remaining notes are on the crystal's structure and ground state.", "The crystal's strongest bonds, judged by their lengths, formed layers before its relaxation, and now form a three-dimensional network.", "At its size, the gap in r²SCAN+rVV10 is typically 20 to 40% too narrow, by our tests, and can be under half the real one."]}, "run_times": {"this_property": ["Our DFT code, r²SCAN+rVV10 single point with Bader charges (12 atoms, 120 k-points): 15 s on 16 vCPUs (Intel Xeon)."]}}